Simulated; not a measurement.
{"formula": "Eu3MnO6", "space_group": "R-3", "property": "orbital make-up of the electronic states", "method": {"name": "r²SCAN+U (U = 1.7 eV on Mn), with Löwdin's projections of the states", "program": "our DFT code", "known_error": "In our tests on eleven compounds of Cr to Ni, VASP's U, which acts on other orbitals than our DFT code's, gave the d states 1 to 9 points more of the valence edge, in one made the lowest empty state another band's, and moved the d states' centre up by up to 0.4 eV and the anion's p down by up to 0.6 in the five where those were compared, while another choice of orbitals often changes a share by 10 to 60% of itself."}, "notes": ["Our DFT code projects the states on free atoms' orbitals, made orthogonal by Löwdin's method, and our own script averages over energy, so counts and shares are approximate.", "A shell's centre is the mean energy of the middle 80% of its filled states, over all its element's atoms, and its marks are the means around their 10% and 90% points. Its count includes its share of the bonds, so a formally empty shell has one too.", "What a shell has below the lowest energy that is counted, as in the 2s bands of N, O and F, is left out, so its count can be short.", "Energies are from the Fermi level, and states are counted down to −12 eV. A shell may have gaps between its marks, so its centre is a mean and needn't be a level. Weight in a distant band can pull a mark far out, and the centre too.", "The U lowers the filled states of the shell that it acts on and raises the empty ones, so these figures depend on its size.", "Densities of states are of both spins, and are converged to about 5%, except beside narrow peaks and in dips. Those at the Fermi level are averaged over about 0.1 eV, so beside a steep edge they take in its tail.", "The rest of the states lies in shells that aren't named, such as most elements' outer s, or in no orbital, as between the atoms. Most metals' empty p shells aren't projected on, so their neighbours' counts and shares take in part of that weight.", "The d shell of Eu is wide enough to take in part of the neighbours' states, so its weight in the filled states and at the Fermi level can be too high.", "These states are calculated without spin–orbit coupling, which would split Eu 4f.", "The remaining notes are on the crystal's structure and ground state.", "r²SCAN can make the volume of a compound of divalent Eu 5% too small. It also binds trivalent Eu too weakly, by about 0.6 eV for each Eu atom beyond its usual error, in our test against measurement.", "r²SCAN+U can choose the wrong magnetic order, or give one to a crystal that really has none."], "caution": "The crystal's structure or ground state is in some doubt; see the notes after the results.", "values": {"filled_shells": {"Eu 5d": {"electrons_per_atom": 1.1, "centre_eV": -3.97, "lower_mark_eV": -5.6, "upper_mark_eV": -2.5}, "Eu 4f": {"electrons_per_atom": 6.4, "centre_eV": -0.89, "lower_mark_eV": -1.7, "upper_mark_eV": -0.4}, "Mn 3d": {"electrons_per_atom": 4.8, "centre_eV": -5.2, "lower_mark_eV": -6.4, "upper_mark_eV": -2.6}, "O 2p": {"electrons_per_atom": 4.9, "centre_eV": -3.61, "lower_mark_eV": -5.4, "upper_mark_eV": -2.3}}, "states_at_the_fermi_level_per_eV_per_atom": 0.83, "mean_states_per_eV_per_atom_in_ranges_from_the_fermi_level": {"−1.5 to 0 eV": 1.27, "−0.3 to 0 eV": 0.33, "0 to 0.3 eV": 0.67, "0 to 1.5 eV": 0.27}, "shares_at_the_fermi_level_percent": {"Eu 4f": 92, "O 2p": 5, "Eu 5d": 1, "the rest": 1}, "states_at_the_fermi_level_per_eV_per_atom_of_its_element": {"Eu 5d": 0.038, "Eu 4f": 2.54, "Mn 3d": 0.038, "O 2p": 0.069}}, "structure": {"cell": {"a": 9.528, "c": 10.825}, "sites": [["Eu", "18f", 0.0424, 0.2687, 0.2004], ["Mn", "3a", 0, 0, 0], ["Mn", "3b", 0, 0, 0.5], ["O", "18f", 0.0272, 0.1773, 0.8971], ["O", "18f", 0.0299, 0.1885, 0.4043]], "relaxed_in": "r²SCAN+U (U = 1.7 eV on Mn)", "starting_structure": "a guess, made by putting other elements into another crystal's structure, and relaxing or resizing it with learned potentials"}, "ground_state": {"method": "r²SCAN+U", "program": "our DFT code", "energy_above_hull_meV_per_atom": 57, "magnetic_order": "ferrimagnetic", "kind_of_order_is_decided_in_this_method": false}, "notes_on_the_results": {"notes": ["Within 1.5 eV of the Fermi level the density of states, per eV and atom and averaged over about 0.1 eV, is highest (2.41) at −0.70 eV. It stays above half of that from −1.33 to −0.43 eV. Within 1.5 eV of the Fermi level it is lowest (0.000) at the upper end of that range.", "The remaining notes are on the crystal's structure and ground state.", "Its Eu has a moment of about 6 μB, which marks it as trivalent, or nearly so. The real trivalent ion has no moment in its ground state, since its orbital moment, which is left out here, cancels its spin. r²SCAN+U also puts its one empty majority-spin 4f level at or just above the Fermi level, which closes any real gap or makes it far too narrow.", "The magnetic order is undecided, since the lowest states are too close to rank with confidence.", "The Mn ions lie on a symmetry axis and, by a rough count from the net moment, may have their d level partly filled. Uniform strains that split it led to no clearly lower state, but no run started from a Jahn–Teller distortion that alternates from ion to ion. So r²SCAN+U could have missed a gap that needs such a distortion, or an order of the orbitals or charges.", "The electrons with a U may settle in several states, and this is the lowest that a search found in this cell.", "r²SCAN puts europium's filled 4f states too high, which often closes a gap, and then makes its magnetic order unreliable. In that functional the crystal's electrons nearly fill whole bands, so the real one may well be a semiconductor."]}, "run_times": {"this_property": ["Our DFT code, r²SCAN+U single point with density of states (20 atoms, 6×6×6 k-mesh, 10×10×10 k-mesh for the density of states, spin-polarised): 6.1 min on 16 vCPUs (Intel Xeon)."]}}